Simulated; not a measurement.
{"formula": "Sc3Mg3PtSi2", "space_group": "P-62m", "property": "electric field gradients and quadrupole couplings", "method": {"name": "r²SCAN", "program": "dft", "known_error": "These runs use's own PAW data, which differ from the ground state's."}, "notes": ["The gradients are for atoms at rest. Vzz is the tensor's principal value of largest size. A coupling is the size of eQVzz/h, for the isotope's tabulated quadrupole moment Q (Stone, IAEA, INDC(NDS)-0833, 2021).", "Spin–orbit coupling is left out, which can move the gradients at and beside Pt. In our tests it moved some heavy elements' by next to nothing, and Bi's in Bi₂Se₃ by over half.", "We haven't compared a gradient at Pt with measurement, so the known error doesn't cover it."], "caution": "Some of these results are doubtful; see the notes after them.", "values": {"sites": {"Sc": {"Vzz_1e21_V_per_m2": 0.79, "asymmetry": 0.6, "isotope": "45Sc", "quadrupole_coupling_size_MHz": 4.21, "highest_NQR_line_MHz": 0.869}, "Mg": {"Vzz_1e21_V_per_m2": 1.05, "asymmetry": 0.45, "isotope": "25Mg", "quadrupole_coupling_size_MHz": 5.04, "highest_NQR_line_MHz": 1.46}, "Pt": {"Vzz_1e21_V_per_m2": 15.8, "asymmetry": 0.0, "Vzz_axis": "along c"}, "Si": {"Vzz_1e21_V_per_m2": -0.67, "asymmetry": 0.0}}}, "structure": {"cell": {"a": 6.962, "c": 4.05}, "sites": [["Sc", "3f", 0.4157, 0, 0], ["Mg", "3g", 0.7534, 0, 0.5], ["Pt", "1a", 0, 0, 0], ["Si", "2d", "1/3", "2/3", 0.5]], "relaxed_in": "r²SCAN", "starting_structure": "a guess, made by putting other elements into another crystal's structure, and relaxing or resizing it with learned potentials"}, "ground_state": {"method": "r²SCAN", "program": "dft", "energy_above_hull_meV_per_atom": 0, "magnetic_order": "none"}, "notes_on_the_results": {"notes": ["By Löwdin's projections in the DFT code, Pt's d orbitals hold 9.31 electrons, and dxy + dx²−y² − (dxz + dyz)/2 − dz² is −0.07, with z along the axis of Vzz. These counts move charge from anions to cations, so they compare only between sites with like neighbours, and to about 0.03 electron. A positive imbalance makes Vzz more positive, but uneven p orbitals, which aren't counted, often outweigh it.", "The gradient at Pt is what is left of large parts that cancel.", "At Sc, Mg and Si, a coarser mesh of k-points may change the gradient by up to a quarter, or by 0.04 × 10²¹ V/m² where it is small."]}, "run_times": {"this_property": ["r²SCAN single point with electric field gradients (9 atoms, 2,880 k-points): 63 s on 4 vCPUs (Intel Xeon).", "r²SCAN single point with electric field gradients on a coarser k-mesh as a check (9 atoms, 1,296 k-points): 74 s on 4 vCPUs (Intel Xeon).", "r²SCAN single point (9 atoms, 588 k-points): 24 s on 4 vCPUs (AMD EPYC).", "Together these used 11 vCPU-minutes."]}}